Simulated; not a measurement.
{"formula": "La8CoMn7O24", "space_group": "Pm-3m", "property": "relaxed structure and formation energy", "method": {"name": "r²SCAN+U (U = 2.3 eV on Co and 1.7 eV on Mn)", "program": "dft", "known_error": "On oxides and halides with a U in our tests, it missed measured formation enthalpies by 0.03 eV per atom and volumes by 1% on average. Its competing phases and elements may have used any of our builds. Put on one zero, their energies agreed within 0.13 meV per atom in nine of ten, but about one magnetic run in fifty ended in another state."}, "notes": ["A learned potential took the relaxation's first steps, and DFT finished it. No distortion of lower symmetry was looked for, except any that an order of spins or orbitals brings, so the crystal may be unstable against one.", "The hull is built from a list of measured and predicted phases of these elements, in the same method. Most of those were relaxed by a learned potential and then loosely by DFT, which in a few left the potential's cell as it was.", "The energies of the metals with a U, and of O₂, F₂ and Cl₂, each have a shift that is fitted to measured formation enthalpies.", "The states at the Fermi level are averaged over about 0.1 eV.", "A label such as Mn1 counts that element's sites, in the structure's order.", "The formation energy is relative to double hcp La, Co's fitted energy, Mn's fitted energy and O₂'s fitted energy.", "Our list of phases has no other structure of this formula, so none was compared.", "r²SCAN+U can choose the wrong magnetic order, or give one to a crystal that really has none."], "caution": "Some of these results are doubtful; see the notes after them.", "structure": {"cell": {"a": 7.779}, "sites": [["La", "8g", 0.2468, 0.2468, 0.2468], ["Co", "1a", 0, 0, 0], ["Mn", "1b", 0.5, 0.5, 0.5], ["Mn", "3c", 0, 0.5, 0.5], ["Mn", "3d", 0.5, 0, 0], ["O", "6e", 0.2476, 0, 0], ["O", "6f", 0.2489, 0.5, 0.5], ["O", "12h", 0.25, 0.5, 0]], "relaxed_in": "r²SCAN+U (U = 2.3 eV on Co and 1.7 eV on Mn)", "before_relaxation": {"source": "a calculated one from the Open Quantum Materials Database", "space_group": "Pm-3m", "cell": {"a": 7.778}, "sites": [["La", "8g", 0.2467, 0.2467, 0.2467], ["Co", "1a", 0, 0, 0], ["Mn", "1b", 0.5, 0.5, 0.5], ["Mn", "3c", 0, 0.5, 0.5], ["Mn", "3d", 0.5, 0, 0], ["O", "6e", 0.2459, 0, 0], ["O", "6f", 0.2491, 0.5, 0.5], ["O", "12h", 0.2502, 0.5, 0]]}}, "values": {"formation_energy_eV_per_atom": -2.914, "energy_above_hull_meV_per_atom": 55, "band_gap_eV": 0.0, "states_at_fermi_level_per_eV_per_atom": 0.08, "unenhanced_sommerfeld_coefficient_mJ_per_K2_per_mol_of_atoms": 0.18, "density_g_per_cm3": 6.84, "volume_Å3_per_atom": 11.77, "magnetic_order": "ferromagnetic", "kind_of_order_is_decided_in_this_method": false, "net_moment_μB_per_formula_unit": 28.0, "dimensions_of_bonding": 3, "is_polar": false, "nearest_neighbours_Å": {"Co–O": 1.93, "Mn–O": 1.94, "La–O": 2.72}, "neighbours": {"La": "12 O (3 at 2.72, 6 at 2.75 and 3 at 2.79 Å) [LaO₁₂ cuboctahedron]", "Co": "6 O at 1.93 Å [CoO₆ octahedron]", "Mn1, Mn2 and Mn3": "6 O at 1.94 to 1.96 Å [MnO₆ octahedron]", "O1": "1 Co at 1.93 Å, 1 Mn at 1.96 Å (Co–O–Mn 180°) and 4 La at 2.72 Å", "O2 and O3": "2 Mn at 1.94 to 1.95 Å (180° apart) and 4 La at 2.75 to 2.79 Å"}, "shortest_distances_of_other_pairs_Å": {"La–Co": 3.33, "La–Mn": 3.35, "La–La": 3.84, "Co–Mn": 3.89, "Mn–Mn": 3.89}, "lowest_mixture_of_other_formulas": [{"formula": "LaMnO3", "space_group": "Pnma", "share_of_atoms": 0.75, "formation_energy_eV_per_atom": -3.01, "structure_is_from": "the Materials Project"}, {"formula": "La2CoMnO6", "space_group": "P2_1/c", "share_of_atoms": 0.25, "formation_energy_eV_per_atom": -2.845, "structure_is_from": "the Materials Project"}], "energy_above_that_mixture_meV_per_atom": 55}, "notes_on_the_results": {"notes": ["Through its 12 O, La shares faces with 6 La, 1 Co and 7 Mn, and corners with 12 La. Through its 6 O, Co shares faces with 8 La, and corners with 6 Mn. Through their 6 O, Mn1 and Mn2 each share faces with 8 La, and corners with 6 Mn (Mn–O–Mn 180°). Through its 6 O, Mn3 shares faces with 8 La, and corners with 2 Co and 4 Mn (Mn–O–Mn 180°).", "The Co and Mn ions lie on a symmetry axis and, by a rough count from the net moment, may have their d level partly filled, and no run started from a Jahn–Teller distortion that alternates from ion to ion. So r²SCAN+U could have missed a gap that needs such a distortion, or an order of the orbitals or charges.", "Occupations of the d shells' natural orbitals, out of 1 for each spin, with U = 2.3 eV on Co and 1.7 eV on Mn: Co, majority 0.99 × 3, 0.54 × 2 and minority 0.98 × 3, 0.20 × 2; Mn1, majority 0.99 × 3, 0.74 × 2 and minority 0.19 × 2, 0.08 × 3; Mn2, majority 0.99 × 3, 0.73, 0.71 and minority 0.21, 0.20, 0.08 × 3; Mn3, majority 0.99 × 3, 0.77, 0.72 and minority 0.20, 0.19, 0.08 × 3.", "The electrons with a U may settle in several states, and this is the lowest that a search found in this cell.", "The crystal comes out as a metal with its U, which suits insulators: a U favours moments, and an order of charges or orbitals that would open a gap can be missed."]}, "run_times": {"relaxation_and_ground_state": ["The learned potential PET-OMat, first guess at the structure, which DFT may not use (40 atoms): 11 s on 4 vCPUs (AMD EPYC).", "r²SCAN+U single point, 16 runs (40 atoms, spin-polarised): from 23 s (3×3×3 k-mesh, light settings) to 4.0 min (32 k-points, light settings) on 4 vCPUs (Intel Xeon), summing to 17 min.", "r²SCAN+U single point, 9 runs (spin-polarised): from 19 s (40 atoms, 54 k-points, light settings) to 5.4 min (80 atoms, 100 k-points) on 16 vCPUs (Intel Xeon), summing to 13 min.", "r²SCAN+U search for the lowest filling of the orbitals (40 atoms, 2×2×2 k-mesh, spin-polarised, light settings): 18 min on 16 vCPUs (Intel Xeon).", "r²SCAN+U search for the lowest filling of the orbitals (40 atoms, 2×2×2 k-mesh, spin-polarised, light settings): 59 s on 4 vCPUs (Intel Xeon).", "r²SCAN+U relaxation, 6 runs (spin-polarised): from 60 s (40 atoms, 5×5×5 k-mesh, 4 steps) to 11 min (80 atoms, 4×4×4 k-mesh, 6 steps) on 16 vCPUs (Intel Xeon), summing to 24 min.", "r²SCAN+U single point, 5 runs (40 atoms, 54 k-points, spin-polarised, light settings): 25 to 82 s each on 16 vCPUs (Intel Xeon), summing to 4.0 min.", "r²SCAN+U single point, 3 runs (40 atoms, 32 k-points, spin-polarised, light settings): 2.4 to 3.6 min each on 4 vCPUs (Intel Xeon), summing to 8.6 min.", "r²SCAN+U relaxation (40 atoms, 5×5×5 k-mesh, spin-polarised, 8 steps): 9.2 min on 16 vCPUs (Intel Xeon).", "r²SCAN+U single point with band energies, 3 runs (40 atoms, 256 k-points, spin-polarised): from 43 s (bands at 23 k-points) to 87 s (bands at 36 k-points) on 16 vCPUs (Intel Xeon), summing to 3.2 min.", "Together these used 21 vCPU-hours."]}}